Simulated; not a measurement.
{"formula": "FeReF6", "space_group": "C2/m", "property": "relaxed structure and formation energy", "method": {"name": "r²SCAN+U (U = 2.5 eV on Fe)", "program": "dft", "known_error": "On oxides and halides with a U in our tests, it missed measured formation enthalpies by 0.03 eV per atom and volumes by 1% on average. Its competing phases and elements may have used any of our builds. Put on one zero, their energies agreed within 0.13 meV per atom in nine of ten, but about one magnetic run in fifty ended in another state."}, "notes": ["A learned potential took the relaxation's first steps, and DFT finished it. No distortion of lower symmetry was looked for, except any that an order of spins or orbitals brings, so the crystal may be unstable against one.", "The values with spin–orbit coupling rest on a further run, with no atom moved and the spins started along c. All the others leave it out.", "The hull is built from a list of measured and predicted phases of these elements, in the same method. Most of those were relaxed by a learned potential and then loosely by DFT, which in a few left the potential's cell as it was.", "The energies of the metals with a U, and of O₂, F₂ and Cl₂, each have a shift that is fitted to measured formation enthalpies.", "In our tests on fluorides of Cr and Co, the method favoured the metal's higher valence by about 0.2 eV per metal atom, which bears on the energy above the hull.", "A label such as F1 counts that element's sites, in the structure's order.", "The formation energy is relative to Fe's fitted energy, hcp Re and F₂'s fitted energy.", "With spin–orbit coupling a gap in r²SCAN+U is usually too narrow, so it needn't be nearer the real one than the gap without.", "The magnetic orders were compared without spin–orbit coupling, which is strong on Re, and can change which is lowest.", "r²SCAN+U can choose the wrong magnetic order, or give one to a crystal that really has none."], "caution": "Some of these results are doubtful; see the notes after them.", "structure": {"cell": {"a": 9.203, "b": 5.744, "c": 5.237, "beta": 124.15}, "sites": [["Fe", "2a", 0, 0, 0], ["Re", "2d", 0, 0.5, 0.5], ["F", "4i", 0.2587, 0, 0.3916], ["F", "8j", 0.0631, 0.2586, 0.8096]], "relaxed_in": "r²SCAN+U (U = 2.5 eV on Fe)", "before_relaxation": {"source": "a calculated one from the Alexandria database", "space_group": "C2/m", "cell": {"a": 9.478, "b": 5.807, "c": 5.406, "beta": 124.45}, "sites": [["Fe", "2a", 0, 0, 0], ["Re", "2d", 0, 0.5, 0.5], ["F", "4i", 0.2585, 0, 0.3726], ["F", "8j", 0.0553, 0.258, 0.8015]]}}, "values": {"formation_energy_eV_per_atom": -2.411, "energy_above_hull_meV_per_atom": 9, "band_gap_eV": 2.17, "gap_is_direct": false, "least_direct_gap_eV": 3.09, "density_g_per_cm3": 5.16, "volume_Å3_per_atom": 14.32, "magnetic_order": "ferrimagnetic", "kind_of_order_is_decided_in_this_method": true, "net_moment_μB_per_formula_unit": 1.0, "formation_energy_with_spin_orbit_eV_per_atom": -2.402, "band_gap_with_spin_orbit_eV": 1.99, "dimensions_of_bonding": 3, "is_polar": false, "nearest_neighbours_Å": {"Re–F": 1.96, "Fe–F": 2.05}, "neighbours": {"Fe": "6 F (4 at 2.05 and 2 at 2.10 Å) [FeF₆ octahedron, angles 87 to 93°]", "Re": "6 F at 1.96 Å [ReF₆ octahedron]", "F1": "1 Re at 1.96 Å and 1 Fe at 2.10 Å (Re–F–Fe 140°)", "F2": "1 Re at 1.96 Å and 1 Fe at 2.05 Å (Re–F–Fe 152°)"}, "shortest_distances_of_other_pairs_Å": {"Fe–Re": 3.81}, "lowest_mixture_of_other_formulas": [{"formula": "FeF3", "space_group": "R-3c", "share_of_atoms": 0.5, "formation_energy_eV_per_atom": -2.638, "structure_is_from": "the Materials Project"}, {"formula": "ReF4", "space_group": "P-1", "share_of_atoms": 0.469, "formation_energy_eV_per_atom": -2.295, "structure_is_from": "our own calculations"}, {"formula": "Re", "share_of_atoms": 0.031}], "energy_above_that_mixture_meV_per_atom": -16}, "notes_on_the_results": {"notes": ["Through its 6 F, Fe shares corners with 6 Re. Through its 6 F, Re shares corners with 6 Fe.", "The crystal lies 9 meV per atom above another structure of this formula, one from our own calculations in space group P-1. That structure has a formation energy of −2.420 eV per atom and 13.4 Å³ per atom, and is listed with 8 atoms in its primitive cell. On its own mesh of k-points, that structure's gap is 2.1 eV in r²SCAN+U (a full calculation may find another magnetic order, and a gap that differs by about 1 eV).", "The relaxed crystal is itself among the listed phases, one from Alexandria.", "Occupations of the d shells' natural orbitals, out of 1 for each spin, with U = 2.5 eV on Fe: Fe, majority 1.00 × 3, 0.99 × 2 and minority 0.99, 0.08, 0.07, 0.03 × 2.", "The electrons with a U may settle in several states, and this is the lowest that a search found in this cell.", "The band gap runs from the top of the valence bands at Γ in the minority spin to the bottom of the conduction bands at the zone-boundary point k = (1, 0, 0) in the other. The least direct gap within one spin lies at Γ. Here k is in the reciprocal axes of the conventional cell.", "The crystal has moments on Re, which has no U, and in our tests on such compounds the gap in r²SCAN+U was typically a third of HSE06's."]}, "run_times": {"relaxation_and_ground_state": ["The learned potential PET-OMat, first guess at the structure, which DFT may not use (8 atoms): 10 s on 4 vCPUs (Intel Xeon).", "r²SCAN+U single point, 3 runs (8 atoms, spin-polarised): from 11 s (75 k-points) to 20 s (72 k-points) on 4 vCPUs, summing to 47 s.", "r²SCAN+U single point (8 atoms, 7×7×7 k-mesh, spin-polarised): 12 s on 16 vCPUs (AMD EPYC).", "r²SCAN+U search for the lowest filling of the orbitals, 2 runs (8 atoms, 3×3×3 k-mesh, spin-polarised, light settings): 11 s to 3.3 min each on 4 vCPUs (Intel Xeon).", "r²SCAN+U relaxation (8 atoms, 72 k-points, spin-polarised, 7 steps): 27 s on 4 vCPUs (AMD EPYC).", "r²SCAN+U single point, 13 runs (light settings): from 6 s (8 atoms, 75 k-points) to 17 s (16 atoms, 48 k-points, spin-polarised) on 4 vCPUs, summing to 2.5 min.", "r²SCAN+U single point, 5 runs (spin-polarised): from 8 s (16 atoms, 48 k-points, light settings) to 13 s (32 atoms, 24 k-points, light settings) on 16 vCPUs (AMD EPYC), summing to 51 s.", "r²SCAN+U relaxation (8 atoms, 75 k-points, spin-polarised, 6 steps): 12 s on 16 vCPUs (AMD EPYC).", "r²SCAN+U single point with band energies, 3 runs (8 atoms, 7×7×7 k-mesh, spin-polarised): from 11 s (bands at 15 k-points) to 16 s (bands at 141 k-points) on 16 vCPUs (AMD EPYC), summing to 42 s.", "r²SCAN+U single point with band energies (8 atoms, 48 k-points, bands at 16 k-points, spin-polarised): 9 s on 4 vCPUs (AMD EPYC).", "r²SCAN+U+SOC single point with band energies (8 atoms, 48 k-points, bands at 16 k-points): 18 s on 4 vCPUs (AMD EPYC).", "r²SCAN+U+SOC single point with band energies (8 atoms, 48 k-points, with a search for the band edges over many further k-points): 9 s on 16 vCPUs (AMD EPYC).", "Together these used 65 vCPU-minutes."]}}